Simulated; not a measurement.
{"formula": "Rb2NaTlCl6", "space_group": "P2_1/c", "property": "refractive index and optical absorption", "method": {"name": "r²SCAN+rVV10 by independent particles, moved to HSE06's gap, without excitons, local fields, phonons or spin–orbit coupling", "program": "dft", "known_error": "In our tests on 54 crystals with direct gaps over 1.2 eV, it missed the refractive index measured below the gap by 3% on average, while Abbe numbers were about a quarter too high, and absorption near the edge was often only half the measured."}, "notes": ["If p, d or f levels of Tl form a band edge, spin–orbit coupling mixes them, which can brighten a weak or forbidden transition, though not one that parity forbids.", "The onsets share the error of HSE06's gap. In our tests on 150 semiconductors to which it gave 1 to 4 eV, HSE06 missed the measured gap by 0.3 eV on average, and was up to about 1 eV too narrow in ionic ones.", "The remaining notes are on the crystal's structure and ground state.", "The gap of a halide in r²SCAN+rVV10 is typically 25 to 35% too narrow, by our tests."], "caution": "The crystal's structure or ground state is in some doubt; see the notes after the results.", "values": {"refractive_index_at_long_wavelengths": 1.75, "electronic_permittivity": 3.05, "refractive_index_at_589_nm": 1.79, "birefringence_at_long_wavelengths": 0.002, "birefringence_at_589_nm": 0.002, "abbe_number": 21, "onset_of_direct_absorption_at_1_per_μm_eV": 3.68, "onset_above_band_gap_eV": 0.2, "onset_of_direct_absorption_at_10_per_μm_eV": 3.98, "direct_absorption_at_589_nm_per_μm": 0, "efficiency_of_an_ideal_solar_cell_0.5_μm_thick_by_direct_absorption_percent": 0.6}, "structure": {"cell": {"a": 7.272, "b": 7.435, "c": 12.741, "beta": 124.69}, "sites": [["Rb", "4e", 0.2355, 0.0547, 0.7504], ["Na", "2a", 0, 0, 0], ["Tl", "2d", 0.5, 0, 0.5], ["Cl", "4e", 0.1764, 0.198, 0.4662], ["Cl", "4e", 0.2733, 0.7111, 0.4698], ["Cl", "4e", 0.3195, 0.0022, 0.2565]], "relaxed_in": "r²SCAN+rVV10", "starting_structure": "a calculated one from the Alexandria database"}, "ground_state": {"method": "r²SCAN+rVV10", "program": "dft", "energy_above_hull_meV_per_atom": 0, "magnetic_order": "none"}, "notes_on_the_results": {"notes": ["Every transition is moved up by 0.82 eV, which makes the least direct gap 3.53 eV, as in HSE06. The band gap in HSE06 is 3.48 eV, and without phonons nothing is absorbed between the two.", "The transition across r²SCAN+rVV10's least direct gap, at Γ, is forbidden or nearly so: its Kane energy 2|p|²/m is under 0.01 eV. The first transition at that point whose mean Kane energy is 1 eV or more lies 0.19 eV higher.", "The polarisations' onsets lie close together: their spread, from where one reaches 1 per μm to where all do, is 0.01 eV.", "Up to 11 eV, the mean ε₂, smoothed by 0.1 eV, has peaks of 2.1 at 4.4 eV, 5.3 at 6.1 eV, 3.6 at 8.9 eV and 3.6 at 10.6 eV.", "The remaining notes are on the crystal's structure and ground state.", "Learned potentials relaxed some other structures of this formula and put them higher, and DFT didn't calculate them, so one may still be lower."]}, "run_times": {"this_property": ["HSE06 single point with band energies (20 atoms, 24 k-points, bands at 4 k-points): 60 s on 32 vCPUs (Intel Xeon).", "r²SCAN+rVV10 single point with independent-particle optics (20 atoms, 36 k-points, 18-point k-mesh for the optics, 183 bands, k·p interpolation between the k-points): 56 s on 16 vCPUs (Intel Xeon).", "r²SCAN+rVV10 single point with independent-particle optics (20 atoms, 36 k-points, 1 k-point for the optics, 43 empty bands): 21 s on 16 vCPUs (Intel Xeon).", "Together these used 53 vCPU-minutes."]}}